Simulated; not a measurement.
{"formula": "Mg5ZrAu4", "space_group": "P4/mmm", "property": "Bader charges", "method": {"name": "r²SCAN, with Bader's analysis of the density", "program": "our DFT code", "known_error": "In our tests on over 100 crystals, our DFT code's and VASP's mean charges of an element differed by 0.01 e in the median, and by about 0.3 e at most, in perchlorates, where our DFT code's match a calculation with all the electrons."}, "notes": ["Sites are numbered by element in the order of the structure's list, and are given only where an element's atoms differ by 0.05 e or more.", "A Bader charge is not an oxidation state: in a salt it's usually smaller, and in an alloy it also counts how the atoms share the space.", "Our own script averages the atoms' charges, and gives any maximum of the density on a bond between two like atoms of a non-metal or metalloid to those atoms.", "Electrons between the atoms, as in an electride, count as an atom's unless the density has a maximum there.", "The values leave out spin–orbit coupling.", "The remaining notes are on the crystal's structure and ground state.", "r²SCAN can give a metal moments that are too large, or that the real one lacks, and can choose the wrong order."], "caution": "The crystal's structure or ground state is in some doubt; see the notes after the results.", "structure": {"cell": {"a": 3.21, "c": 17.967}, "sites": [["Mg", "1a", 0, 0, 0], ["Mg", "2g", 0, 0, 0.1878], ["Mg", "2g", 0, 0, 0.3737], ["Zr", "1d", 0.5, 0.5, 0.5], ["Au", "2h", 0.5, 0.5, 0.0936], ["Au", "2h", 0.5, 0.5, 0.2825]], "relaxed_in": "r²SCAN", "starting_structure": "a calculated one from the Alexandria database"}, "values": {"mean_charges_e": {"Mg": 1.53, "Zr": -0.81, "Au": -1.71}, "charges_of_unlike_sites_e": {"Mg1": 1.62, "Mg2": 1.62, "Mg3": 1.4, "Au1": -1.62, "Au2": -1.8}, "mean_basin_volumes_Å3": {"Mg": 6.3, "Zr": 33.8, "Au": 30.0}}, "ground_state": {"method": "r²SCAN", "program": "our DFT code", "energy_above_hull_meV_per_atom": 93, "magnetic_order": "antiferromagnetic", "kind_of_order_is_decided_in_this_method": false}, "notes_on_the_results": {"notes": ["The remaining notes are on the crystal's structure and ground state.", "The magnetic order is undecided, since the lowest states are too close to rank with confidence.", "In its magnetic order, a distortion strains the crystal by up to 0.2% and shifts atoms by up to 0.03 Å, which is averaged out in the structure that is given."]}, "run_times": {"this_property": ["Our DFT code, r²SCAN single point with Bader charges (40 atoms, 128 k-points, spin-polarised): 7.4 min on 16 vCPUs (Intel Xeon)."]}}